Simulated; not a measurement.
{"formula": "BaPdIrO6", "space_group": "P312", "property": "effective masses", "method": {"name": "r²SCAN without spin–orbit coupling or phonons, as the bare bands' conductivity masses, averaged over each edge's carriers at 300 K", "program": "The DFT code and BoltzTraP2 26.3.1", "known_error": "We have no test on magnets or on bands as narrow as its electrons' and holes', whose masses depend strongly on the functional, and whose real carriers often hop as small polarons."}, "notes": ["A carrier's mass is the harmonic mean over directions.", "The distance to the next band is the least at one k-point, among the states within 0.1 eV of the edge.", "Spin–orbit coupling on its heavy atoms can change the masses markedly.", "The moments are held in their order, which a real crystal may have lost at 300 K. Another order, even of nearly the same energy, can halve or double a heavy mass.", "Values are capped at 50 mₑ. A heavier mass is only rough, and the interpolation's noise can make it far too light.", "The remaining notes are on the crystal's structure and ground state.", "The magnetic orders were compared without spin–orbit coupling, which is strong on Ir, and can change which is lowest.", "r²SCAN can choose the wrong magnetic order, or give one to a crystal that really has none."], "caution": "Some of these results are doubtful; see the notes after them.", "structure": {"cell": {"a": 5.228, "c": 5.766}, "sites": [["Ba", "1a", 0, 0, 0], ["Pd", "1d", "1/3", "2/3", 0.5], ["Ir", "1f", "2/3", "1/3", 0.5], ["O", "6l", 0.3784, 0.0094, 0.6859]], "relaxed_in": "r²SCAN", "starting_structure": "a calculated one from the Alexandria database"}, "values": {"electron_mass_mₑ": 24, "electron_masses_by_direction_mₑ": {"in the ab plane": 16, "along c": "over 50"}, "electron_density_of_states_mass_mₑ": 14, "effective_density_of_conduction_states_at_300_K_per_cm3": 1.4e+21, "distance_to_the_next_conduction_band_of_its_spin_eV": 0.28, "hole_mass_mₑ": 5.2, "hole_masses_by_direction_mₑ": {"in the ab plane": 3.5, "along c": "over 50"}, "hole_density_of_states_mass_mₑ": 9.1, "effective_density_of_valence_states_at_300_K_per_cm3": 6.9e+20, "distance_to_the_next_valence_band_of_its_spin_eV": 0.13}, "ground_state": {"method": "r²SCAN", "program": "dft", "energy_above_hull_meV_per_atom": 11, "magnetic_order": "antiferromagnetic"}, "notes_on_the_results": {"notes": ["Electrons: 16.2 mₑ in the ab plane and 7700 along c, with a harmonic mean of 24.3. Their density-of-states mass, with all bands and valleys, is 14.3 mₑ. At the edge's own wavevector, the next band of its spin lies 0.35 eV higher. Among the states within 0.1 eV of the edge, that vertical distance falls to about 0.28 eV.", "Holes: 3.54 mₑ in the ab plane and 76 along c, with a harmonic mean of 5.19. Their density-of-states mass, with all bands and valleys, is 9.08 mₑ. At the edge's own wavevector, the next band of its spin lies 0.27 eV lower. Among the states within 0.1 eV of the edge, that vertical distance falls to about 0.13 eV.", "The gap of these bands, 0.60 eV, is well under HSE06's, 1.80, but HSE06 can overstate the gaps of such compounds, so either may be the nearer.", "The real crystal may be a metal, without these band edges.", "The magnetic cell is twice as large as the crystal's primitive cell. That folds the bands, so the next band can be the same one, brought from another wavevector.", "The remaining notes are on the crystal's structure and ground state.", "Without a U, the gap in r²SCAN of a compound with moments on an open d shell can be several times too narrow."]}, "run_times": {"this_property": ["r²SCAN single point with band energies, 4 runs (18 atoms, 196 k-points, spin-polarised): from 26 s (bands at 35 k-points) to 93 s (bands at 320 k-points) on 16 vCPUs (AMD EPYC), summing to 4.2 min.", "BoltzTraP2, band interpolation and Boltzmann transport (18 atoms, 12 bands, 129 irreducible k-points): 5 s on 4 vCPUs (AMD EPYC).", "Together these used 68 vCPU-minutes."]}}